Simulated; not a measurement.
{"formula": "MgAg2Au", "space_group": "P4/mmm", "property": "orbital make-up of the electronic states", "method": {"name": "r²SCAN, with Löwdin's projections of the states", "program": "our DFT code", "known_error": "In our tests on 61 crystals, our DFT code and VASP agreed within 0.05 eV on a centre and 1 point on a share nine times in ten, but another choice of orbitals often changes a share by 10 to 60% of itself, and typically moves a centre by 0.1 eV, or by 0.3 for an early metal's d and 0.7 for a metal's p."}, "notes": ["Our DFT code projects the states on free atoms' orbitals, made orthogonal by Löwdin's method, and our own script averages over energy, so counts and shares are approximate.", "A shell's centre is the mean energy of the middle 80% of its filled states, over all its element's atoms, and its marks are the means around their 10% and 90% points. Its count includes its share of the bonds, so a formally empty shell has one too.", "Energies are from the Fermi level, and states are counted down to −12 eV. A shell may have gaps between its marks, so its centre is a mean and needn't be a level. Weight in a distant band can pull a mark far out, and the centre too.", "Densities of states are of both spins, and are converged to about 5%, except beside narrow peaks and in dips. Those at the Fermi level are averaged over about 0.1 eV, so beside a steep edge they take in its tail.", "These states are calculated without spin–orbit coupling, which would split Au 5d."], "caution": "Some of these results are doubtful; see the notes after them.", "structure": {"cell": {"a": 4.041, "c": 4.255}, "sites": [["Mg", "1a", 0, 0, 0], ["Ag", "2e", 0, 0.5, 0.5], ["Au", "1c", 0.5, 0.5, 0]], "relaxed_in": "r²SCAN", "starting_structure": "a calculated one from the Alexandria database"}, "values": {"filled_shells": {"Ag 4d": {"electrons_per_atom": 9.9, "centre_eV": -5.09, "lower_mark_eV": -6.3, "upper_mark_eV": -3.7}, "Au 5d": {"electrons_per_atom": 9.8, "centre_eV": -4.81, "lower_mark_eV": -6.2, "upper_mark_eV": -3.5}}, "states_at_the_fermi_level_per_eV_per_atom": 0.27, "mean_states_per_eV_per_atom_in_ranges_from_the_fermi_level": {"−1.5 to 0 eV": 0.25, "−0.3 to 0 eV": 0.28, "0 to 0.3 eV": 0.28, "0 to 1.5 eV": 0.27}, "shares_at_the_fermi_level_percent": {"Ag 4d": 8, "Au 5d": 6, "the rest": 87}, "states_at_the_fermi_level_per_eV_per_atom_of_its_element": {"Ag 4d": 0.042, "Au 5d": 0.061}}, "ground_state": {"method": "r²SCAN", "program": "our DFT code", "energy_above_hull_meV_per_atom": 47, "magnetic_order": "none"}, "notes_on_the_results": {"notes": ["Within 1.5 eV of the Fermi level the density of states, per eV and atom and averaged over about 0.1 eV, is highest (0.30) at −0.50 eV. Within 1.5 eV of the Fermi level it is lowest (0.19) at −1.25 eV.", "The rest of the states lies in shells that aren't named, such as most elements' outer s, or in no orbital, as between the atoms. At the Fermi level it is so large that the named shells are a poor description. Most metals' empty p shells aren't projected on, so their neighbours' counts and shares take in part of that weight.", "The remaining notes are on the crystal's structure and ground state.", "The crystal's relaxation began in space group Pmmm with 4 atoms in the primitive cell, and ended within 0.03 Å of the higher symmetry of space group P4/mmm.", "Another structure of this formula, one from OQMD in space group I4/mmm, lies 6 meV per atom below the crystal."]}, "run_times": {"this_property": ["Our DFT code, r²SCAN single point with density of states (4 atoms, 648 k-points, 16×16×16 k-mesh for the density of states): 12 s on 4 vCPUs (AMD EPYC)."]}}